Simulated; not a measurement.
{"material": "amorphous As₂₅Sb₁₄Se₆₁", "nominal_atomic_percent": {"As": 25.0, "Sb": 14.0, "Se": 61.0}, "how_its_cells_were_made": "A learned potential (a NEP) cooled 6 melts of about 100 atoms (starting temperature 1200 K) at 0.7 K/ps, under 0.3 GPa, and another, PET-MAD, annealed them. VASP, in r²SCAN+rVV10 without spin, then relaxed each glass's atoms and volume at 0 K. The melts were cooled under a load, which was chosen to bring six trial glasses near their measured densities. So fast a quench leaves more disorder than a real glass has, and the composition may really crystallise or unmix.", "cells": 6, "density": {"method": "The volume that VASP's r²SCAN+rVV10 gave after the learned potential's quench.", "known_error": "It was about 4% under the measured density in 32 chalcogenide glasses and films.", "g_per_cm3": 4.67}, "thermal_conductivity": {"method": "Calculated by the harmonic theory of Allen and Feldman, in r²SCAN+rVV10 without spin, by our plane-wave PAW DFT code. That relaxed each cell's atoms again at its volume, to 0.003 eV/Å, and found its force constants by perturbation theory, at 300 eV and Γ. They were interpolated to 4×4×4 wavevectors, with the long-ranged forces of the Born charges. Those forces are left out in cell 2, where the filled and empty levels at that k-point, which may be a defect's, lie within 0.5 eV, and the levels there are smeared by 0.05 eV. A mode's diffusivity sums its couplings to the others by the heat flux, and we gave that sum's delta function a Gaussian's standard deviation of 0.35 to 0.37 meV, which is four spacings of the lower half of the modes. The modes have Bose–Einstein statistics, and the structure is frozen at every temperature. Anharmonicity, the long free paths of sound waves, any electrons' heat and a film's interfaces are left out.", "known_error": "It usually reads low, and it failed its check on changes. For about 35 chalcogenide glasses and films at room temperature, it gave a median of about 0.75 of the measured value, and 0.6 to 1.15 for eight in ten. Most bulk selenides read about 0.7, as did Ge₂Sb₂Te₅, the best-measured film, while one laboratory's films and two Te-rich glasses mostly read high. It followed the changes among bulk Ge–Ga–Se glasses, but among like tellurides it did worse than assuming none. Other temperatures are unchecked, and many such glasses soften or crystallise below 600 K.", "numerical_tests": "In tests on about ten chalcogenide cells, another k-point moved the value at 300 K by up to 4%, and the recommended 500 eV by about 1% at most. Leaving out the Born charges' forces lowered it by 2 to 6%. VASP's force constants, with our own sum, gave 7% more in one cell. Twice the atoms moved GeSe₂'s by −1 ± 3%.", "cautions": ["Some of these results are doubtful; see the notes after them."], "at_300_k_w_per_m_k": 0.15, "its_standard_error_over_the_cells": 0.004, "by_cell_at_300_k_w_per_m_k": {"1": 0.149, "2": 0.152, "3": 0.142, "4": 0.137, "5": 0.165, "6": 0.153}, "thermal_diffusivity_at_300_k_mm2_per_s": 0.113, "by_temperature_w_per_m_k": {"100 K": 0.135, "150 K": 0.143, "200 K": 0.147, "250 K": 0.149, "300 K": 0.15, "400 K": 0.151, "500 K": 0.151, "600 K": 0.152}, "notes_on_the_results": {"cautions": ["In cells 2 and 6, some interpolated modes away from Γ are imaginary, and are left out."]}}, "minimum_thermal_conductivity": {"method": "Cahill and Pohl's formula, for comparison, with the speeds of sound from Voigt's averages of VASP's r²SCAN+rVV10 elastic constants. For those a learned potential proposed how the ions follow a strain.", "known_error": "It reads high. For about 35 chalcogenides, the value at 300 K was a median 1.3 times the measured one, and 1.1 to 2.1 for eight in ten. Such cells' Young's moduli average about 14% under the measured ones, so the speeds are probably a little low.", "longitudinal_and_transverse_speeds_km_per_s": [2.16, 1.13], "at_300_k_w_per_m_k": 0.25, "at_high_temperature_w_per_m_k": 0.26}, "thermodynamics": {"method": "Our harmonic sums over the same r²SCAN+rVV10 modes of our DFT code, at constant volume.", "known_error": "They weren't checked against measurements. They leave out anharmonicity, expansion, the glass transition and the configurational entropy.", "heat_capacity_j_per_g_k": {"100 K": 0.215, "150 K": 0.252, "200 K": 0.27, "250 K": 0.279, "300 K": 0.284, "400 K": 0.29, "500 K": 0.292, "600 K": 0.294}, "vibrational_entropy_at_300_k_j_per_k_and_mole_of_atoms": 43.2, "zero_point_energy_mev_per_atom": 24.6}, "vibrations": {"method": "Our sums over the same harmonic r²SCAN+rVV10 modes and Allen–Feldman diffusivities of our DFT code, with the cells pooled. A participation ratio is 1 where all atoms share a mode's energy equally.", "known_error": "They weren't checked against measurements. In four cells of various glasses, VASP's wavenumbers agreed within about 5 cm⁻¹ (root mean square). So small a cell describes the lowest band poorly, and overstates a localised mode's participation ratio.", "columns": ["per cent of the modes", "their mean diffusivity in mm²/s", "per cent of the conductivity at 300 K", "their mean participation ratio at Γ", "per cent of the infrared intensity at Γ, by the Born charges of cells 1, 3, 4, 5 and 6"], "by_wavenumber_per_cm": {"0 to 20": [3.3, 0.424, 12.9, 0.44, 0.2], "20 to 40": [9.8, 0.27, 24.4, 0.5, 1.3], "40 to 60": [11.2, 0.188, 19.5, 0.48, 2.2], "60 to 80": [11.2, 0.142, 14.7, 0.46, 3.6], "80 to 100": [10.4, 0.108, 10.3, 0.4, 4.2], "100 to 120": [8.4, 0.069, 5.3, 0.33, 5.5], "120 to 140": [4.8, 0.035, 1.5, 0.19, 3.1], "140 to 160": [2.2, 0.021, 0.4, 0.08, 5.1], "160 to 180": [2.5, 0.024, 0.5, 0.09, 9.1], "180 to 200": [5.9, 0.044, 2.2, 0.16, 23.7], "200 to 220": [8.5, 0.049, 3.6, 0.22, 18.9], "220 to 240": [8.3, 0.036, 2.5, 0.19, 11.0], "240 to 260": [8.1, 0.024, 1.6, 0.15, 7.3], "260 to 280": [4.9, 0.016, 0.6, 0.1, 3.8], "280 to 300": [0.4, 0.002, 0.0, 0.04, 0.7], "300 to 320": [0.1, 0.002, 0.0, 0.02, 0.3]}}, "run_times": ["r²SCAN+rVV10 relaxation, perturbation theory with a field and Allen–Feldman sums in our DFT code, 5 runs (98 to 102 atoms): 872 to 1,272 s each on 16 vCPUs (AMD EPYC).", "r²SCAN+rVV10 relaxation, perturbation theory and Allen–Feldman sums in our DFT code (102 atoms): 1,091 s on 16 vCPUs (AMD EPYC)."]}